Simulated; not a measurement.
{"formula": "Bi4Te3Se3", "space_group": "R3m", "property": "band gap", "method": {"name": "HSE06, without phonons or spin–orbit coupling, but for the values that name the coupling", "program": "dft", "known_error": "In our tests on 56 compounds of Tl, Pb or Bi, HSE06 without spin–orbit coupling missed the measured gap by 0.5 eV on average, and was usually too wide."}, "notes": ["The change that spin–orbit coupling makes to the gap is from HSE06 made self-consistent with it.", "The gap with the coupling is the one to compare with measurement.", "In our tests on 16 gaps under 4 eV, HSE06 with the coupling was 0.2 eV narrower than measured on average, and it can be 1 eV narrower in an ionic crystal.", "The remaining notes are on the crystal's structure and ground state.", "The ground state's two gaps alone don't show whether spin–orbit coupling has inverted the bands."], "caution": "Some of these results are doubtful; see the notes after them.", "structure": {"cell": {"a": 4.264, "c": 60.932}, "sites": [["Bi", "3a", 0, 0, 0], ["Bi", "3a", 0, 0, 0.1012], ["Bi", "3a", 0, 0, 0.4961], ["Bi", "3a", 0, 0, 0.6054], ["Te", "3a", 0, 0, 0.1919], ["Te", "3a", 0, 0, 0.6957], ["Te", "3a", 0, 0, 0.9095], ["Se", "3a", 0, 0, 0.3024], ["Se", "3a", 0, 0, 0.4101], ["Se", "3a", 0, 0, 0.7985]], "relaxed_in": "r²SCAN+rVV10", "starting_structure": "a calculated one from the Materials Project"}, "values": {"band_gap_eV": 0.63, "gap_type": "direct", "valence_top_at": "Γ", "conduction_bottom_at": "Γ", "least_direct_gap_eV": 0.63, "band_gap_with_spin_orbit_eV": 0.16, "least_direct_gap_with_spin_orbit_eV": 0.16}, "ground_state": {"method": "r²SCAN+rVV10", "program": "dft", "energy_above_hull_meV_per_atom": 1, "band_gap_eV": 0.46, "band_gap_with_spin_orbit_eV": 0.15, "magnetic_order": "none"}, "notes_on_the_results": {"notes": ["In so narrow a gap the coupling may have inverted the bands, which this calculation doesn't check."]}, "run_times": {"this_property": ["HSE06 single point with band energies, 2 runs (10 atoms, bands at 1 k-point): 26 s (25 k-points) and 46 s (49 k-points) on 16 vCPUs (AMD EPYC).", "HSE06+SOC single point with band energies, 5 runs (10 atoms, 49 k-points): from 3.2 min (bands at 2 k-points) to 21 min (bands at 15 k-points) on 32 vCPUs (AMD EPYC), summing to 54 min.", "Together these used 29 vCPU-hours."]}}